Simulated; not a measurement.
{"material": "amorphous Si₅₈H₄₂ at 1.923 g/cm³", "family": "covalent amorphous films", "design": {"base": "Si", "second": "H", "second_percent": 42, "third": null, "third_percent": 0, "fourth": null, "fourth_percent": 0, "packing": 92}, "nominal_atomic_percent": {"H": 42.0, "Si": 58.0}, "method": "One cell of this glass, which learned potentials quenched from the melt and DFT then relaxed. One cell's values scatter about the glass's. Springs hindered gas molecules from forming while it was hot, and where there is Si they also hinder any O from bonding to C or H. The density is an input. So fast a quench leaves far more dangling bonds than a real film has, and the composition may really crystallise or unmix. VASP then calculated the cells in r²SCAN+rVV10 at one k-point, without spin. A cell counts as relaxed if no force is over 0.15 eV/Å. A learned potential proposes how the ions follow a strain or a field, and directions in which it slides are pinned. That can leave one cell's modulus a fifth too high. The moduli are Voigt's averages, an upper bound. Neighbours are counted within 0.4 Å of the sum of their covalent radii but not across four-membered rings, and their means are over the atoms other than hydrogen. The mean bond length averages each kind of bond's median, and leaves out bonds to hydrogen. The formation energy is from the elements' crystals and molecules, whose runs had their own cutoff and k-meshes, with no correction. The electrons' responses are plain r²SCAN's. The spectrum is of independent electrons on a finer mesh, with the empty bands raised by HSE06's shift. The index is at 633 nm, from ε∞ in a finite field, with that spectrum's dispersion. A defect's absorption can pull a cell's index below √ε∞.", "check_against_measurements": {"summary": "Against measurements on deposited films, at their measured densities, this method's mean error, and its root-mean-square error in a change, were: Young's modulus 15% high and 31% (9 cases, and 4 with no value); index 31% high and 76% (10 cases, and 7 with no value); dielectric constant κ 4% low and 23% (13 cases, and 1 with no value). Over amorphous materials of all sorts, they were 1% high and 2% for 50 bond lengths, and 1% high and 13% for 53 coordination numbers. The index did no better than predicting no change. No formation energy or thermal conductivity was compared.", "properties": {"Young's modulus": {"bar": "missed, with an error in a change of 31%, against a bar of 22% and 143% for predicting no change", "least_change_taken_as_resolved": "37%"}, "dielectric constant κ": {"bar": "missed, with an error in a change of 23%, against a bar of 15% and 40% for predicting no change", "least_change_taken_as_resolved": "27%"}, "mean bond length": {"bar": "missed, with an error in a change of 2.7% among films, against a bar of 2% and 22% for predicting no change", "least_change_taken_as_resolved": "4%"}, "mean coordination number": {"bar": "missed, with an error in a change of 13% (15% among films), against a bar of 10% and 69% for predicting no change", "least_change_taken_as_resolved": "17%"}}, "failed": {"refractive index": "an error in a change of 76%, against a bar of 3.5% and 18% for predicting no change"}}, "atoms_in_the_cell": {"H": 60, "Si": 83}, "density_g_per_cm3": 1.923, "youngs_modulus_gpa": 63.701, "mean_coordination": 4.0, "mean_bond_length_angstrom": 2.335, "formation_energy_ev_per_atom": 0.161, "pressure_gpa": 2.247, "bulk_modulus_gpa": 45.344, "shear_modulus_gpa": 25.161, "hse06_gap_between_levels_at_gamma_ev": 0.742, "failures": ["It gave no response to a field. Its ε∞ was very uneven or far too large, as a level in the gap can make it, and is left out."], "structure_from_the_learned_potential": {"cubic_cell_side_angstrom": 12.735, "positions_angstrom": {"H": [[2.907, 10.534, 8.85], [11.7, 2.693, 0.343], [4.193, 5.083, 0.076], [3.728, 8.472, 9.298], [4.15, 11.77, 10.606], [4.632, 4.703, 2.22], [4.239, 4.152, 8.065], [0.775, 12.598, 1.618], [6.57, 1.698, 1.567], [8.187, 11.914, 8.924], [8.213, 3.404, 0.513], [5.166, 2.152, 9.429], [8.284, 4.587, 4.294], [6.875, 10.887, 10.652], [0.384, 0.565, 12.141], [1.989, 9.554, 10.457], [12.56, 9.758, 4.023], [3.31, 4.092, 10.349], [10.403, 2.143, 2.136], [5.372, 3.754, 11.159], [9.127, 10.502, 11.142], [8.474, 2.822, 2.777], [4.764, 7.937, 4.12], [2.715, 2.061, 9.283], [6.144, 6.538, 10.677], [4.641, 0.669, 7.944], [6.794, 1.949, 5.036], [8.062, 7.462, 9.605], [5.818, 10.429, 0.68], [4.72, 0.634, 3.457], [2.129, 1.448, 2.544], [9.88, 5.253, 10.23], [1.955, 3.573, 7.637], [6.046, 4.355, 0.221], [2.61, 3.621, 1.607], [4.367, 0.935, 5.566], [2.317, 5.679, 11.48], [2.842, 5.656, 4.952], [6.505, 0.241, 6.687], [0.286, 2.928, 1.707], [6.15, 8.437, 8.658], [5.795, 5.408, 4.162], [4.376, 2.175, 2.139], [4.647, 1.717, 12.027], [8.234, 3.865, 6.25], [1.333, 0.094, 10.006], [8.013, 6.303, 3.175], [7.265, 4.755, 2.219], [5.805, 6.565, 1.306], [5.863, 3.088, 3.564], [4.806, 8.191, 11.135], [3.106, 8.996, 1.905], [5.902, 4.005, 6.226], [10.328, 0.9, 0.102], [5.378, 11.336, 7.313], [7.621, 9.163, 11.65], [1.249, 5.094, 8.709], [5.878, 12.434, 9.138], [4.315, 6.181, 9.815], [4.7, 5.653, 6.337]], "Si": [[2.434, 2.908, 10.475], [6.15, 2.872, 10.269], [6.08, 8.279, 7.178], [5.941, 8.556, 3.427], [7.505, 1.253, 11.312], [10.758, 0.003, 7.753], [0.445, 9.222, 0.484], [7.474, 0.849, 5.756], [4.002, 8.232, 12.387], [8.104, 11.907, 4.253], [0.943, 12.472, 4.937], [5.136, 11.752, 0.788], [1.156, 7.443, 3.412], [7.389, 4.618, 0.759], [6.117, 10.719, 4.211], [7.527, 4.311, 9.046], [9.784, 7.051, 7.473], [2.999, 2.2, 1.617], [4.189, 6.975, 6.742], [11.946, 4.393, 6.094], [7.891, 7.463, 4.081], [1.707, 0.169, 7.101], [12.148, 12.128, 1.987], [9.305, 1.603, 6.911], [10.831, 5.171, 2.525], [3.758, 1.198, 6.891], [5.012, 4.291, 3.582], [10.578, 10.814, 11.096], [7.878, 8.523, 0.231], [0.195, 0.785, 10.676], [1.284, 6.567, 8.907], [7.11, 4.661, 6.793], [12.588, 6.972, 0.032], [9.926, 10.622, 4.91], [11.189, 3.511, 11.96], [11.329, 10.548, 0.515], [3.132, 4.194, 4.96], [6.911, 0.516, 0.728], [11.488, 9.138, 9.761], [8.545, 6.337, 12.45], [3.099, 6.071, 12.675], [7.103, 12.146, 9.909], [11.448, 6.631, 5.942], [10.397, 0.773, 1.581], [12.566, 1.737, 4.921], [3.449, 11.87, 11.921], [11.752, 3.653, 8.346], [1.985, 10.738, 7.705], [5.273, 10.264, 6.294], [10.49, 2.715, 5.228], [0.142, 3.123, 10.362], [12.654, 9.692, 7.813], [12.015, 11.149, 4.104], [3.344, 3.446, 7.124], [0.911, 3.702, 4.604], [11.487, 7.155, 3.684], [7.567, 6.253, 10.342], [12.528, 1.432, 7.259], [9.272, 3.765, 3.583], [10.586, 10.508, 7.103], [7.727, 6.854, 6.341], [0.524, 7.6, 6.977], [4.552, 11.958, 3.039], [9.32, 9.875, 1.517], [9.439, 9.079, 8.562], [10.676, 5.631, 0.254], [3.175, 1.456, 12.165], [3.505, 7.058, 8.942], [9.676, 1.99, 10.837], [1.401, 5.992, 1.54], [5.785, 8.062, 1.183], [9.451, 3.014, 8.758], [12.383, 7.08, 10.431], [2.337, 7.763, 5.511], [10.844, 0.114, 10.078], [0.222, 4.206, 2.462], [8.566, 12.136, 1.982], [3.006, 9.986, 5.744], [1.754, 9.414, 2.413], [10.835, 5.747, 9.204], [2.275, 9.806, 11.893], [2.489, 11.184, 3.779], [9.751, 8.757, 3.548]]}}, "structure_relaxed_by_dft": {"cubic_cell_side_angstrom": 12.735, "positions_angstrom": {"H": [[2.942, 10.525, 8.897], [11.726, 2.713, 0.342], [4.208, 5.069, 0.036], [3.72, 8.45, 9.258], [4.196, 11.708, 10.625], [4.545, 4.776, 2.223], [4.261, 4.129, 8.064], [0.808, 12.598, 1.616], [6.557, 1.7, 1.599], [8.19, 11.956, 8.914], [8.215, 3.396, 0.485], [5.158, 2.125, 9.432], [8.319, 4.696, 4.324], [6.876, 10.907, 10.675], [0.358, 0.6, 12.178], [1.957, 9.531, 10.443], [12.565, 9.748, 4.003], [3.333, 4.048, 10.368], [10.329, 2.178, 2.076], [5.374, 3.763, 11.164], [9.114, 10.517, 11.236], [8.469, 2.86, 2.823], [4.738, 7.976, 4.127], [2.709, 2.011, 9.265], [6.176, 6.574, 10.674], [4.668, 0.623, 7.967], [6.775, 1.976, 5.017], [8.14, 7.41, 9.569], [5.83, 10.421, 0.743], [4.74, 0.708, 3.453], [2.186, 1.45, 2.546], [9.844, 5.352, 10.218], [1.966, 3.519, 7.628], [6.034, 4.356, 0.227], [2.592, 3.612, 1.512], [4.337, 0.827, 5.572], [2.307, 5.673, 11.451], [2.787, 5.634, 4.985], [6.487, 0.219, 6.652], [0.294, 2.92, 1.691], [6.15, 8.374, 8.651], [5.772, 5.456, 4.16], [4.425, 2.216, 2.058], [4.655, 1.662, 11.991], [8.205, 3.812, 6.236], [1.309, 0.043, 10.05], [7.979, 6.342, 3.094], [7.254, 4.749, 2.232], [5.78, 6.568, 1.34], [5.834, 3.129, 3.511], [4.816, 8.193, 11.135], [3.162, 9.099, 1.914], [5.864, 3.975, 6.235], [10.375, 0.861, 0.066], [5.403, 11.332, 7.363], [7.594, 9.128, 11.618], [1.249, 5.055, 8.717], [5.86, 12.46, 9.161], [4.382, 6.143, 9.763], [4.7, 5.644, 6.271]], "Si": [[2.442, 2.869, 10.457], [6.134, 2.858, 10.274], [6.088, 8.263, 7.166], [5.917, 8.592, 3.433], [7.509, 1.267, 11.333], [10.743, 12.726, 7.762], [0.449, 9.244, 0.511], [7.453, 0.869, 5.736], [3.988, 8.224, 12.375], [8.122, 11.933, 4.24], [0.924, 12.468, 4.99], [5.13, 11.741, 0.824], [1.184, 7.459, 3.406], [7.385, 4.606, 0.768], [6.121, 10.754, 4.236], [7.509, 4.295, 9.043], [9.761, 7.098, 7.439], [3.028, 2.201, 1.582], [4.216, 6.966, 6.698], [11.961, 4.413, 6.083], [7.862, 7.459, 4.061], [1.713, 0.168, 7.169], [12.169, 12.175, 2.008], [9.282, 1.594, 6.923], [10.846, 5.171, 2.527], [3.78, 1.157, 6.91], [4.986, 4.34, 3.564], [10.573, 10.804, 11.139], [7.853, 8.526, 0.222], [0.181, 0.774, 10.701], [1.315, 6.529, 8.898], [7.091, 4.623, 6.784], [12.608, 6.991, 0.031], [9.932, 10.633, 4.911], [11.202, 3.521, 11.952], [11.338, 10.576, 0.558], [3.137, 4.181, 4.972], [6.898, 0.521, 0.745], [11.42, 9.115, 9.772], [8.532, 6.332, 12.464], [3.101, 6.055, 12.653], [7.104, 12.161, 9.911], [11.448, 6.655, 5.949], [10.408, 0.798, 1.554], [12.548, 1.732, 4.881], [3.461, 11.834, 11.924], [11.745, 3.623, 8.324], [1.983, 10.741, 7.782], [5.284, 10.274, 6.325], [10.491, 2.726, 5.247], [0.15, 3.113, 10.346], [12.658, 9.668, 7.851], [12.02, 11.143, 4.096], [3.363, 3.413, 7.125], [0.922, 3.688, 4.598], [11.501, 7.172, 3.674], [7.592, 6.239, 10.336], [12.513, 1.402, 7.229], [9.271, 3.809, 3.627], [10.599, 10.476, 7.109], [7.713, 6.815, 6.319], [0.547, 7.602, 6.982], [4.557, 12.018, 3.076], [9.313, 9.875, 1.518], [9.35, 9.119, 8.561], [10.682, 5.654, 0.253], [3.177, 1.414, 12.145], [3.542, 7.019, 8.906], [9.684, 1.998, 10.85], [1.423, 5.988, 1.541], [5.76, 8.064, 1.189], [9.447, 3.009, 8.766], [12.427, 7.084, 10.418], [2.349, 7.771, 5.511], [10.83, 0.099, 10.092], [0.23, 4.196, 2.453], [8.582, 12.151, 1.972], [3.007, 10.0, 5.801], [1.788, 9.452, 2.43], [10.806, 5.804, 9.169], [2.261, 9.79, 11.879], [2.501, 11.218, 3.836], [9.733, 8.758, 3.559]]}}, "run_times": ["melt and quenches on learned NEPs in LAMMPS, and an anneal on PET-MAD-S 1.6, 6 runs (142 to 143 atoms): 3,624 to 8,101 s each on 4 vCPUs (AMD EPYC, Intel Xeon).", "r²SCAN+rVV10 relaxation in VASP, 6 runs (142 to 143 atoms): 265 to 780 s each on 16 vCPUs (AMD EPYC).", "r²SCAN response to a field in VASP, 4 runs (143 atoms): 1,009 to 1,732 s each on 16 vCPUs (AMD EPYC).", "r²SCAN+rVV10 force constants in VASP, 4 runs (143 atoms): 663 to 793 s each on 16 vCPUs (AMD EPYC).", "r²SCAN+rVV10 elastic constants in VASP, 6 runs (142 to 143 atoms): 803 to 2,490 s each on 16 vCPUs (AMD EPYC).", "HSE06 levels in VASP, 4 runs (143 atoms): 71 to 107 s each on 16 vCPUs (AMD EPYC).", "r²SCAN optical spectrum in VASP, 4 runs (143 atoms): 294 to 443 s each on 16 vCPUs (AMD EPYC, Intel Xeon)."]}